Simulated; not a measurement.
{"formula": "ScNi4Au", "space_group": "F-43m", "property": "barrier to an atom's migration", "of": {"atom": "Ni", "mechanism": "vacancy", "path": "the easiest"}, "method": {"name": "r²SCAN in a supercell, on paths from nudged elastic bands in the learned potential PET-OMat", "program": "The DFT code, with UPET 0.3.1 and ASE 3.30 for the paths", "known_error": "For vacancies in eight pure metals in our tests, plain r²SCAN missed measured barriers by 0.12 eV on average."}, "notes": ["The barrier is the least energy, above the lowest form of one isolated vacancy, at which the hops that were found join into an endless path. The energy to make the vacancy, its binding to other defects, and zero-point motion are left out.", "The supercell has 48 atoms and repeats every 9.6 Å, with the crystal's lattice held. The vacancy is neutral, since the crystal is a metal.", "The potential's own figures and the size corrections come from structures that the learned potential PET-OMat relaxed and DFT didn't. The potential was trained on PBE.", "Each energy has its own size correction, for the strain between the defect and its periodic copies, which the potential finds in a cell of 288 atoms.", "The search follows a limited number of forms and hops, and can miss a lower path.", "Fixed settings of the search for hops, unless a run says otherwise: BFGS relaxes the defect's forms to 0.015 eV/Å or for 150 steps, whichever comes first. Each hop is first relaxed halfway along, in up to 5 of the roomiest ways past the atoms in between. Only hops that may bear on a barrier, and a few more, get a band, by one of those ways. Another way gets one only if its middle lies below that band's top, so a lower way can be missed. A band starts with 5 to 9 images between its ends, and has springs of 1 eV/Å² and the improved tangent. FIRE moves it to 0.3 eV/Å or for 25 steps, and then, with its top image climbing and looser limits for the others, to 0.04 eV/Å or for 80 steps. A band that passes a resting place is split there. A top image that hasn't settled is then moved on its own, by BFGS. A hop is given up if its ends relax to other places, if over 0.12 eV/Å is left on its top image, or if an atom jumps over 2.2 Å between images. In a larger cell BFGS relaxes each form and saddle to 0.01 eV/Å or for 110 steps, with a saddle kept from moving along its unstable mode, or along its band if none is found. It counts as lost there if its fastest atom's distance to one of its 4 nearest neighbours changes by over 0.3 Å. Any band still running 120 minutes into the search is stopped, and so is any relaxation at 180 minutes.", "Fixed settings of the denser bands in PET-OMat: up to 12 hops that still have no saddle, and may decide the easiest path or the barrier that was asked for, get such bands from two starts, and keep the lower. Those have 7 to 35 images between their ends, whatever number the run has set, and springs of 5 eV/Å². FIRE moves them whole for up to 250 steps, and only then do their top images climb, by BFGS. They are given up 220 minutes into the search, and in this potential the search's other two limits on time are 180 minutes longer than usual.", "Fixed settings of DFT's correction of a hop: it takes up to 10 quasi-Newton steps, which start from the potential's force constants and move no atom over 0.2 Å. They end once the next is predicted to change the energy by under 0.02 eV, or 0.06 after the last that is allowed, and that change is added. A saddle whose first forces reach 0.15 eV/Å (rms) is also tested by a step off it, if any step is left.", "The values leave out spin–orbit coupling."], "caution": "Some of these results are doubtful; see the notes after them.", "structure": {"cell": {"a": 6.765}, "sites": [["Sc", "4a", 0, 0, 0], ["Ni", "16e", 0.6245, 0.6245, 0.6245], ["Au", "4c", 0.25, 0.25, 0.25]], "relaxed_in": "r²SCAN", "starting_structure": "a calculated one from the Materials Project"}, "values": {"barrier_eV": 0.92, "path_crosses_the_crystal": "in all three directions", "hops_calculated_in_DFT": [{"between": "two Ni sites", "length_Å": 2.38, "direction": "along ⟨110⟩", "saddle_above_the_lowest_form_eV": 0.82}, {"between": "two Ni sites", "length_Å": 2.4, "direction": "along ⟨110⟩", "saddle_above_the_lowest_form_eV": 0.92}], "neighbours_of_the_moving_atom": {"at_the_limiting_saddle": "2 Ni at 2.33 Å, 1 Au at 2.49 Å and 2 Sc at 2.57 Å", "nearest_other_atom_there": "Ni at 2.90 Å", "nearest_Ni_there_had_they_not_moved": "2.28 Å", "nearest_Ni_when_it_is_on_its_lattice_site": "6 at 2.39 Å"}, "size_correction_in_the_barrier_eV": -0.03, "by_the_learned_potential_alone": {"barrier_eV": 0.88, "energies_along_the_limiting_hop_without_size_correction_eV": [0.0, 0.24, 0.69, 0.91, 0.7, 0.22, 0.0], "limiting_hop_bows_by_Å": 0.2}}, "ground_state": {"method": "r²SCAN", "program": "dft", "energy_above_hull_meV_per_atom": 0, "magnetic_order": "ferromagnetic", "kind_of_order_is_decided_in_this_method": false}, "notes_on_the_results": {"notes": ["For the vacancy, DFT's energy is that of a structure which the potential relaxed and DFT didn't, since DFT's forces on it were already small. Only hops between Ni's own sites were tried, though in an alloy a path through another element's may be lower.", "The supercell's net moment is 9.6 μB with the vacancy at rest, and 9.7 at the saddle, where the moving Ni has 0.4. Each was started from one pattern of spins, and other states of the spins or orbitals, which weren't searched, could shift the barrier.", "On the potential's vacancy and saddle, r²SCAN found forces of 0.07 eV/Å (rms). Relaxing the saddle in r²SCAN moved atoms by up to 0.04 Å. That took 1 step for the saddle.", "For such a defect a potential can be much farther from DFT than for a simple ion in a salt. To the potential this lattice is squeezed, with a mean pressure of 3.9 GPa, which can shift its own values. PET-OMat takes no spins as input, and learned mostly from parallel ones.", "In the supercell the potential has 0.91 eV for the saddle that limits its own easiest path, and on the same structures, with no atom moved, a second potential, MACE-MPA-0, has 0.97 eV.", "The remaining notes are on the crystal's structure and ground state.", "The magnetic order is undecided, since the lowest states are too close to rank with confidence. DFT often gives a metal weak moments that the real one lacks, so this one's may not be real."]}, "run_times": {"this_property": ["The learned potential PET-OMat, relaxations and nudged elastic bands for a vacancy's hops, then single points of the smaller cell in MACE-MPA-0 (47 atoms, at least 2 paths, minima and saddles relaxed again with 287 atoms): 39 s on 16 vCPUs (Intel Xeon).", "The learned potential PET-OMat, finite-difference Hessian to precondition DFT's steps, 3 runs (47 atoms): 24 to 30 s each on 4 vCPUs (AMD EPYC), summing to 84 s.", "r²SCAN single point, 5 runs (47 atoms, 5×5×5 k-mesh, spin-polarised): 2.7 to 4.7 min each on 16 vCPUs, summing to 18 min.", "Together these used 5.0 vCPU-hours."]}}